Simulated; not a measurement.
{"formula": "La4P2Te", "space_group": "R-3m", "property": "one free layer's structure and bands, and the energy to peel it off the crystal", "method": {"name": "r²SCAN+rVV10", "program": "dft", "known_error": "Layers with moments or a Hubbard U are all but untested against measurement, and in our tests of r²SCAN+rVV10 on others its exfoliation energies lay within the wide scatter of measurements for three crystals and 35% under the one measurement for a fourth, and of gapless layers only graphene has been compared, whose work function it put 0.3 eV too low."}, "notes": ["The layer's values leave out spin–orbit coupling.", "The free layer keeps the order of spins that it has within the crystal, and no other was tried.", "r²SCAN can give a metal moments that the real one lacks, so the layer's may be false, and so may the bands that it has with them.", "The layer was relaxed with about 14 Å of vacuum between its images, keeping its symmetry, and wasn't tested for distortions or unstable vibrations. Its cell is converged to about 0.3% by its stress, with any steps made between relaxations in fixed cells.", "The space group and the ground state are the bulk crystal's, as are the sizes of the errors in the later notes, though their warnings about the method hold for the layer too.", "The remaining notes are on the crystal's structure and ground state.", "r²SCAN+rVV10 can give a metal moments that are too large, or that the real one lacks, and can choose the wrong order."], "caution": "Some of these results are doubtful; see the notes after them.", "structure": {"free_layer": {"layer_group_in_its_standard_setting": "p-3m1", "cell": {"a": 4.247, "b": 4.247, "gamma": 120.0}, "columns": ["element", "x", "y", "height_Å", "moment_within_its_sphere_μB"], "atoms": [["La", 0.0, 0.0, -5.391, 0.19], ["La", 0.3333, 0.6667, -2.156, 0.03], ["La", 0.6667, 0.3333, 2.156, 0.03], ["La", 0.0, 0.0, 5.391, 0.19], ["P", 0.6667, 0.3333, -3.813, 0.0], ["P", 0.3333, 0.6667, 3.813, 0.0], ["Te", 0.0, 0.0, 0.0, 0.0]], "relaxed_in": "r²SCAN+rVV10"}, "bulk_crystal": {"cell": {"a": 4.278, "c": 42.301}, "sites": [["La", "6c", 0, 0, 0.128], ["La", "6c", 0, 0, 0.2828], ["P", "6c", 0, 0, 0.4225], ["Te", "3a", 0, 0, 0]], "relaxed_in": "r²SCAN+rVV10", "starting_structure": "a calculated one from the Alexandria database"}}, "values": {"exfoliation_energy_meV_per_Å2": 78.1, "exfoliation_energy_meV_per_atom": 177, "layer_band_gap_eV": 0.0, "layer_states_at_fermi_level_per_eV_per_atom": 0.81, "layer_work_function_eV": 3.21, "layer_magnetic_order": "ferromagnetic", "layer_net_moment_μB_per_formula_unit": 2.16, "layer_thickness_between_outermost_nuclei_Å": 10.78, "layer_strain_when_freed_percent": -0.7, "layer_spacing_in_the_crystal_Å": 14.1, "shortest_contact_between_layers_Å": 4.1}, "ground_state": {"method": "r²SCAN+rVV10", "program": "dft", "energy_above_hull_meV_per_atom": 53, "magnetic_order": "ferromagnetic", "kind_of_order_is_decided_in_this_method": false}, "notes_on_the_results": {"notes": ["Those differ slightly, which adds to the error of any difference between the runs, and can by itself fail a check.", "The shortest contact between the crystal's layers is La–La, which may be partly a chemical bond, unlike those in the van der Waals crystals of our tests.", "The remaining notes are on the crystal's structure and ground state.", "The magnetic order is undecided, since the lowest states are too close to rank with confidence."]}, "run_times": {"this_property": ["r²SCAN+rVV10 single point, 5 runs (7 atoms, 845 k-points, spin-polarised): 38 s to 1.9 min each on 16 vCPUs (Intel Xeon), summing to 5.5 min.", "r²SCAN+rVV10 single point, 3 runs (7 atoms, 169 k-points, spin-polarised, cell with vacuum): 39 s to 5.3 min each on 16 vCPUs (Intel Xeon), summing to 6.8 min.", "r²SCAN+rVV10 relaxation in a fixed cell, 3 runs (7 atoms, 169 k-points, spin-polarised, cell with vacuum): from 85 s (4 steps) to 1.9 min (5 steps) on 16 vCPUs (Intel Xeon), summing to 5.2 min.", "r²SCAN+rVV10 single point with band energies (7 atoms, 169 k-points, bands at 100 k-points, spin-polarised, cell with vacuum): 2.9 min on 16 vCPUs (Intel Xeon).", "Together these used 5.4 vCPU-hours."]}}